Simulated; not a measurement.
{"formula": "Lu4Hf3O12", "space_group": "P-1", "property": "point defect", "of": {"defect": "Nb on Hf's site", "site": ["Hf", "1a", 0, 0, 0]}, "method": {"name": "r²SCAN supercell at one k-point, searched from several starting structures in PBEsol, relaxed in VASP, given its energies by single points in our DFT code, corrected for its size, and set against HSE06's band edges", "program": "VASP 6.6.1 for the supercells' structures, with our DFT code for their energies, our DFT code for the band edges and the permittivity, and pydefect 0.10.1 for the correction", "known_error": "Twenty donors' levels were 0.15 eV from measured ones on average, but the seven deeper than 0.1 eV were 0.4 off and the worst 1.4; formation energies were 0.5 eV off for Schottky and Frenkel pairs, nearly all in halides, and a like calculation of neutral oxygen vacancies was 0.8 eV off. All those tests but the oxygen vacancies' had VASP's energies for the supercells, and not our DFT code's. The cells weren't relaxed again in our DFT code, which would usually change the energies only slightly. A capture's relaxation and emission peak are more sensitive to that."}, "notes": ["The remaining notes are on the crystal's structure and ground state.", "The gap in r²SCAN is typically 20 to 30% too narrow, by our tests.", "With spin–orbit coupling a gap in r²SCAN is usually too narrow, so it needn't be nearer the real one than the gap without."], "caution": "Some of these results are doubtful; see the notes after them.", "values": {"host_band_gap_eV": 6.2, "stable_charges": [1, 0, -1, -2, -3], "transition_levels": [{"charges": "+1/0", "above_valence_band_eV": 4.17, "below_conduction_band_eV": 2.03}, {"charges": "0/-1", "above_valence_band_eV": 5.01, "below_conduction_band_eV": 1.19}, {"charges": "-1/-2", "above_valence_band_eV": 5.33, "below_conduction_band_eV": 0.87}, {"charges": "-2/-3", "above_valence_band_eV": 5.38, "below_conduction_band_eV": 0.82}], "formation_energy_with_fermi_level_at_valence_band_top_eV": {"+1": -3.7, "0": 0.46, "-1": 5.47, "-2": 10.81, "-3": 16.19}, "formation_energy_with_fermi_level_in_mid_gap_eV": -0.6, "growth_for_these_energies": {"favours_the_defect": "most", "chemical_potentials_from_elements_at_0_K_eV": {"Nb": -0.13, "Hf": -2.92}, "in_equilibrium_with": ["solid Lu₂O₃ from the Materials Project", "solid NbO from the Materials Project", "solid LuNbO₄ from the Materials Project"]}, "unpaired_electrons": {"+1": 0, "0": 1, "-1": 2, "-2": 1, "-3": null}, "capture_of_a_carrier": {"charge_before": 0, "captures": "hole", "zero_phonon_line_eV": 4.17, "relaxation_energy_eV": 1.07, "mean_phonon_energy_meV": 71, "huang_rhys_factor": 15.0, "classical_barrier_to_nonradiative_capture_eV": 2.24, "emission_peak_if_radiative_eV": 3.1, "emission_width_at_300_K_eV": 0.69}}, "structure": {"cell": {"a": 6.237, "b": 6.259, "c": 6.438, "alpha": 99.86, "beta": 98.75, "gamma": 99.48}, "sites": [["Lu", "2i", 0.3063, 0.1349, 0.6112], ["Lu", "2i", 0.3882, 0.6986, 0.8662], ["Hf", "1a", 0, 0, 0], ["Hf", "2i", 0.1509, 0.6039, 0.3291], ["O", "2i", 0.0284, 0.6771, 0.8864], ["O", "2i", 0.0822, 0.9185, 0.3075], ["O", "2i", 0.1721, 0.4267, 0.5736], ["O", "2i", 0.3157, 0.0699, 0.941], ["O", "2i", 0.4142, 0.5812, 0.1787], ["O", "2i", 0.4149, 0.8116, 0.5681]], "relaxed_in": "r²SCAN", "starting_structure": "a guess, made by putting other elements into another crystal's structure, and relaxing or resizing it with learned potentials"}, "ground_state": {"method": "r²SCAN", "program": "our DFT code", "energy_above_hull_meV_per_atom": 0, "magnetic_order": "none"}, "notes_on_the_results": {"notes": ["Charges from +1 to −3 were calculated, in a supercell of 76 atoms whose images lie 9.5 Å apart. There, at one mean-value k-point, away from Γ, VASP relaxed 23 defect structures with PBEsol, and then, with r²SCAN, the best at each charge that the defect held. A relaxation stops, often at its first step in the second functional, once it is predicted to gain under 4 meV more in the first or 8 meV in the second, and that gain is counted. One that runs out of steps may have up to 50 meV left. The size correction (after Kumagai and Oba) uses a static permittivity of 16.2 to 19.9 by axis. Of two sites it is on the one that is lowest at a charge of +1, by 0.08 eV in PBEsol. Its other charges were started only there, and on another site its levels may differ.", "Aligned by the mean electrostatic potential, HSE06's valence-band top lies 0.82 eV below r²SCAN's, and its conduction-band bottom 0.32 eV above r²SCAN's, whose gap is 5.06 eV with the supercell's settings. These values leave out spin–orbit coupling, which narrows the ground state's gap by 0.15 eV. Unless it is said below, a deep level stays put while those edges move, so its depth changes by that edge's shift.", "The formation energies and levels are from single points in our DFT code with r²SCAN, at the same k-point, on the structures that VASP relaxed: the perfect cell's and the defect's at charges of +1, 0, −1, −2 and −3. The elements' energies are our DFT code's too, as the chemical potentials are. The structures, the spins, the orbitals that decide which states count and the relaxation that follows a capture are VASP's. So are r²SCAN's own gap and band edges above.", "At a charge of +1, it has 6 O at 1.98 to 2.08 Å, where Hf had 6 O at 2.05 to 2.14 Å. At a charge of 0, with one unpaired electron and 89% of the atoms' spin on one Nb, it has 6 O at 2.02 to 2.16 Å, where Hf had 6 O at 2.05 to 2.14 Å. At a charge of −1, with two unpaired electrons and 89% of the atoms' spin on one Nb, it has 6 O at 2.11 to 2.26 Å, where Hf had 6 O at 2.05 to 2.14 Å. At a charge of −2, with one unpaired electron and 81% of the atoms' spin on one Nb, it has 6 O at 2.07 to 2.36 Å, where Hf had 6 O at 2.05 to 2.14 Å, and lies 0.4 Å off the site. At a charge of −3, with two unpaired electrons and 84% of the atoms' spin on one Nb, it has 6 O at 2.14 to 2.40 Å, where Hf had 6 O at 2.05 to 2.14 Å, and lies 0.4 Å off the site.", "At a charge of 0 the defect can capture a hole from the valence-band top, which frees 4.17 eV. The atoms then move, by 2.0 amu^½ Å in mass-weighted distance, and give 1.07 eV to phonons, so the emission peaks at 3.10 eV. Of that relaxation, 0.36 eV is the correction for the cell's size, mostly for the ions' polarisation beyond it. The motion and its forces are only those within the cell. By the forces that set off that motion, the phonons' mean energy is 71 meV, and so the Huang–Rhys factor is 15. That makes the band 0.65 eV wide at half its height in the cold, and 0.69 eV at 300 K. The two states' parabolas cross 2.2 eV up, which is the classical barrier to capture without light. Any error in HSE06's gap passes into these energies. Stiff modes rule the phonons' mean energy, so the Huang–Rhys factor is a lower bound. This isn't the light of a transition within Nb's own d or f shells, which wasn't calculated. In our tests in GaN, this method's emission peaks were 0.15 to 0.9 eV too low.", "Where Nb has a partly filled d or f shell, its levels are less sure, since r²SCAN misplaces such a shell. The spin isn't settled, since with no unpaired electrons the charge of −3 lies only about 0.06 eV higher than with two.", "O₂ is taken as no richer than at 1000 K and 1 bar, and all else is at 0 K. With the Fermi level less than 3.70 eV above the valence-band top, or less than 0.80 eV below the conduction-band bottom, its energy is below zero, so it would form until it had pushed the Fermi level back.", "The charge −2 is stable by only 0.02 eV, which is within this method's error, so it may not be stable at all. Each charge's spin was chosen at a k-point that splits degenerate levels, and in PBEsol unless another came close there, so a higher one may be the true one. Only the nearest neighbours are listed, so longer bonds may be left out. HSE06 often makes so wide a gap too narrow, by a few tenths of an eV or, in the widest, by over 2 eV, so levels may lie further from one edge or both than is given, and one just inside the true gap may be missed. The edges' error also passes into the formation energies of charged states, and of those with a shallow or localised carrier."]}, "run_times": {"this_property": ["Our DFT code, r²SCAN single point (19 atoms, 48 k-points): 23 s on 4 vCPUs (AMD EPYC).", "Our DFT code, HSE06 single point with band energies (19 atoms, 3×3×3 k-mesh, bands at 6 k-points): 2.7 min on 16 vCPUs (AMD EPYC).", "Our DFT code, r²SCAN single point with band energies (19 atoms, 100 k-points, bands at 4 k-points): 15 s on 16 vCPUs (AMD EPYC).", "Our DFT code, r²SCAN DFPT Γ-point phonons, permittivity and Born charges with their ground state (19 atoms, 48 k-points, further k-points of its own for the field's response): 81 s on 16 vCPUs (AMD EPYC).", "pydefect, finite-size charge corrections, 27 runs: 2 to 3 s each on 4 vCPUs (AMD EPYC), summing to 57 s.", "Our DFT code, r²SCAN single point, 6 runs (76 atoms, 1 k-point): from 24 s (charged cell) to 2.5 min (spin-polarised) on 4 vCPUs (Intel Xeon), summing to 7.8 min.", "Its runs, timed or not, include those on the perfect crystal, and any on an element, but not those behind its hull of competing phases."]}}